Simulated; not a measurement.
{"material": "Rh(111) on CaF₂(110) (fluorite structure)", "family": "metal films on oxides and halides", "design": {"metal": "Rh(111)", "substrate": "CaF2(110)"}, "interface": "Rh(111) on CaF₂(110) (fluorite structure)", "metal_structure": "fcc", "model": "A clean film on a clean face, at 0 K. It is strained to a common cell with at least six of its atoms to a layer, and never to a smaller one or a multiple of that, even where the two lattices match, so it usually meets the face at many different sites. The work of adhesion is the work to part them, or twice the metal's surface energy if that is less. The contact angle follows from it by the Young–Dupré equation.", "method": "r²SCAN+rVV10 with PAW at 450 eV, in the DFT code. The learned potential PET-MAD searched for the face's reconstruction and the film's placing, and DFT relaxed the lowest that it found, with the ceramic's lower half held and the film's outer layers rigid. There is no dipole correction. Each material's crystal and surface energy, and an insulator's band edges, were calculated once beforehand, and aren't among this design's timed runs.", "check_against_measurements": {"summary": "The work of adhesion was compared with published wetting, mostly read at second hand (Harding 1970, Ogino 1973, Li 1992, Gladkikh 2015, and others). Nearly all is of liquid drops, whose works were divided by 0.78, the median ratio of the liquids' measured tensions to the calculated surface energies. On 46 pairs, changes were 0.73 J/m² off, against 0.84 for predicting none, but changes of substrate alone were no better than predicting none, and Fe, Co and Ni on silica came out about 1 J/m² too low. So the least change is supported only for a change of metal. A single contact angle, fitted to all pairs, does better, at 0.60. Pairs that reacted in the laboratory were left out, though some are allowed here, such as Ti on MgO. The angle was not scored, and the height and the barrier are unchecked. Three pairs that were found later, on Y₂O₃ and BaTiO₃, were missed by 0.4 to 0.6 J/m², and leave those figures nearly as they are. Only 16 of the listed crystals were compared, so the rest are unchecked, as are films of Sb, Bi and compounds.", "properties": {"work of adhesion": {"bar": "missed, with an error in a change of 0.73 J/m² where at most 0.45 was allowed, and 73% of signs right where 80% were needed", "least_change_taken_as_resolved": "0.8 J/m²"}}, "failed": {"a work of adhesion's change between two substrates": "an error in a change of 0.68 J/m², against a bar of 0.45 and 0.60 for predicting no change"}}, "work_of_adhesion_J_per_m2": 0.62, "work_to_part_J_per_m2": 0.62, "work_to_part_before_sides_relax_J_per_m2": 0.71, "work_to_part_by_PET_MAD_J_per_m2": 0.41, "contact_angle_degrees": 140, "metal_surface_energy_J_per_m2": 2.67, "ceramic_surface_energy_mean_of_both_faces_J_per_m2": 0.86, "first_layer_above_highest_ceramic_atom_angstrom": 2.48, "first_layer_to_nearest_ceramic_atom": {"Rh–F": {"least_angstrom": 2.45, "mean_angstrom": 2.9}, "Rh–Ca": {"least_angstrom": 2.88, "mean_angstrom": 3.35}}, "area_angstrom2": 103.7, "film_principal_strains": [0.0318, 0.011], "angle_as_laid_between_film_shortest_in_plane_bond_and_face_shortest_repeat_degrees": 29.5, "k_mesh": [5, 2, 1], "electron_barrier_with_HSE06_edges_eV": 4.65, "ceramic_HSE06_gap_on_its_mesh_eV": 9.53, "barrier_range_over_the_middle_atoms_eV": 0.31, "barrier_definition": "The bulk's HSE06 conduction edge, lined up on the electrostatic potential at the slab's middle atoms, less the slab's r²SCAN+rVV10 Fermi level. The range is the span of those atoms' line-ups. That span is between single sites of a thin, relaxed slab, and isn't the mean's error. In 101 test designs the innermost atoms alone moved the mean by at most about 0.25 eV.", "bulk_HSE06_and_r2SCAN_edges_seconds_on_16_CPUs": 4, "structure_relaxed_by_PET_MAD": {"cell_angstrom": [[0.0, 5.416, 0.0], [-19.149, 0.0, 0.0], [0.0, 0.0, 27.785]], "elements": ["F", "F", "F", "F", "F", "F", "F", "F", "F", "F", "Ca", "Ca", "Ca", "Ca", "Ca", "F", "F", "F", "F", "F", "F", "F", "F", "F", "F", "Ca", "Ca", "Ca", "Ca", "Ca", "F", "F", "F", "F", "F", "F", "F", "F", "F", "F", "Ca", "Ca", "Ca", "Ca", "Ca", "F", "F", "F", "F", "F", "F", "F", "F", "F", "F", "Ca", "Ca", "Ca", "Ca", "Ca", "F", "F", "F", "F", "F", "F", "F", "F", "F", "F", "Ca", "Ca", "Ca", "Ca", "Ca", "Rh", "Rh", "Rh", "Rh", "Rh", "Rh", "Rh", "Rh", "Rh", "Rh", "Rh", "Rh", "Rh", "Rh", "Rh", "Rh", "Rh", "Rh", "Rh", "Rh", "Rh", "Rh", "Rh", "Rh", "Rh", "Rh", "Rh", "Rh", "Rh", "Rh", "Rh", "Rh", "Rh", "Rh", "Rh", "Rh", "Rh", "Rh", "Rh", "Rh", "Rh", "Rh", "Rh", "Rh", "Rh", "Rh", "Rh", "Rh", "Rh", "Rh", "Rh", "Rh", "Rh", "Rh", "Rh", "Rh", "Rh", "Rh", "Rh", "Rh", "Rh", "Rh", "Rh", "Rh"], "positions_angstrom": [[-13.404, 4.127, 5.501], [-9.575, 4.127, 5.501], [-5.745, 4.127, 5.501], [-1.915, 4.127, 5.501], [-17.234, 4.127, 5.501], [-13.404, 1.294, 5.5], [-9.575, 1.294, 5.5], [-5.745, 1.294, 5.5], [-1.915, 1.294, 5.5], [-17.234, 1.294, 5.5], [-15.319, 0.002, 5.657], [-11.49, 0.002, 5.657], [-7.66, 0.002, 5.657], [-3.83, 0.002, 5.657], [-0.0, 0.002, 5.657], [-15.319, 1.362, 7.443], [-11.49, 1.362, 7.443], [-7.66, 1.362, 7.443], [-3.83, 1.362, 7.443], [-0.0, 1.362, 7.443], [-15.319, 4.058, 7.443], [-11.49, 4.058, 7.443], [-7.66, 4.058, 7.443], [-3.83, 4.058, 7.443], [-0.0, 4.058, 7.443], [-13.404, 2.71, 7.361], [-9.574, 2.71, 7.361], [-5.745, 2.71, 7.361], [-1.915, 2.71, 7.361], [-17.234, 2.71, 7.361], [-13.404, 4.062, 9.341], [-9.574, 4.062, 9.341], [-5.745, 4.062, 9.341], [-1.915, 4.062, 9.341], [-17.234, 4.062, 9.341], [-13.404, 1.354, 9.341], [-9.574, 1.354, 9.341], [-5.745, 1.354, 9.341], [-1.915, 1.354, 9.341], [-17.234, 1.354, 9.341], [-15.319, 0.0, 9.342], [-11.489, 0.0, 9.342], [-7.66, 0.0, 9.342], [-3.83, 0.0, 9.342], [0.0, 0.0, 9.342], [-15.304, 1.308, 11.311], [-11.517, 1.327, 11.275], [-7.626, 1.396, 11.264], [-3.843, 1.418, 11.289], [-0.01, 1.368, 11.26], [-15.312, 4.003, 11.301], [-11.521, 4.015, 11.26], [-7.638, 4.087, 11.276], [-3.852, 4.112, 11.3], [0.018, 4.056, 11.262], [-13.403, 2.656, 11.307], [-9.574, 2.705, 11.283], [-5.746, 2.762, 11.305], [-1.913, 2.749, 11.303], [-17.242, 2.675, 11.306], [-13.365, 3.912, 13.358], [-9.54, 4.08, 13.179], [-5.743, 4.269, 13.328], [-1.928, 4.197, 13.203], [-17.3, 3.989, 13.306], [-13.396, 1.147, 13.336], [-9.609, 1.31, 13.167], [-5.771, 1.505, 13.36], [-1.863, 1.435, 13.275], [-17.23, 1.229, 13.234], [-15.336, -0.09, 13.109], [-11.462, -0.065, 13.063], [-7.686, 0.056, 13.069], [-3.813, 0.097, 13.096], [-0.01, 0.007, 13.061], [-5.94, 4.726, 15.786], [-22.709, 3.404, 15.865], [-10.707, 4.782, 15.899], [-8.364, 3.436, 15.84], [-5.946, 7.432, 15.732], [-22.7, 6.133, 15.936], [-15.537, 4.785, 15.943], [-13.148, 3.495, 15.74], [-10.731, 7.501, 15.836], [-8.378, 6.156, 15.905], [-20.357, 4.743, 15.851], [-17.892, 3.458, 15.758], [-15.534, 7.514, 15.865], [-13.154, 6.198, 15.79], [-20.339, 7.449, 15.782], [-17.875, 6.168, 15.826], [-6.745, 6.102, 17.919], [-23.529, 4.769, 17.974], [-11.569, 6.147, 17.94], [-9.143, 4.779, 17.997], [-6.767, 3.385, 17.905], [-23.548, 7.494, 17.977], [-16.34, 6.155, 17.995], [-13.919, 4.814, 17.95], [-11.584, 3.424, 17.94], [-9.177, 7.504, 17.992], [-21.102, 6.13, 17.978], [-18.733, 4.806, 17.91], [-16.364, 3.428, 17.993], [-13.947, 7.53, 17.939], [-21.134, 3.41, 17.971], [-18.752, 7.527, 17.895], [-7.579, 7.494, 20.097], [-5.185, 6.14, 20.097], [-12.366, 7.494, 20.097], [-9.972, 6.14, 20.097], [-7.579, 4.786, 20.097], [-5.185, 3.432, 20.097], [-17.153, 7.494, 20.097], [-14.76, 6.14, 20.097], [-12.366, 4.786, 20.097], [-9.972, 3.432, 20.097], [-21.941, 7.494, 20.097], [-19.547, 6.14, 20.097], [-17.153, 4.786, 20.097], [-14.76, 3.432, 20.097], [-21.941, 4.786, 20.097], [-19.547, 3.432, 20.097], [-5.983, 4.786, 22.285], [-22.738, 3.432, 22.285], [-10.77, 4.786, 22.285], [-8.377, 3.432, 22.285], [-5.983, 7.494, 22.285], [-22.738, 6.14, 22.285], [-15.558, 4.786, 22.285], [-13.164, 3.432, 22.285], [-10.77, 7.494, 22.285], [-8.377, 6.14, 22.285], [-20.345, 4.786, 22.285], [-17.951, 3.432, 22.285], [-15.558, 7.494, 22.285], [-13.164, 6.14, 22.285], [-20.345, 7.494, 22.285], [-17.951, 6.14, 22.285]]}, "structure_relaxed_by_DFT": {"cell_angstrom": [[0.0, 5.416, 0.0], [-19.149, 0.0, 0.0], [0.0, 0.0, 27.785]], "elements": ["F", "F", "F", "F", "F", "F", "F", "F", "F", "F", "Ca", "Ca", "Ca", "Ca", "Ca", "F", "F", "F", "F", "F", "F", "F", "F", "F", "F", "Ca", "Ca", "Ca", "Ca", "Ca", "F", "F", "F", "F", "F", "F", "F", "F", "F", "F", "Ca", "Ca", "Ca", "Ca", "Ca", "F", "F", "F", "F", "F", "F", "F", "F", "F", "F", "Ca", "Ca", "Ca", "Ca", "Ca", "F", "F", "F", "F", "F", "F", "F", "F", "F", "F", "Ca", "Ca", "Ca", "Ca", "Ca", "Rh", "Rh", "Rh", "Rh", "Rh", "Rh", "Rh", "Rh", "Rh", "Rh", "Rh", "Rh", "Rh", "Rh", "Rh", "Rh", "Rh", "Rh", "Rh", "Rh", "Rh", "Rh", "Rh", "Rh", "Rh", "Rh", "Rh", "Rh", "Rh", "Rh", "Rh", "Rh", "Rh", "Rh", "Rh", "Rh", "Rh", "Rh", "Rh", "Rh", "Rh", "Rh", "Rh", "Rh", "Rh", "Rh", "Rh", "Rh", "Rh", "Rh", "Rh", "Rh", "Rh", "Rh", "Rh", "Rh", "Rh", "Rh", "Rh", "Rh", "Rh", "Rh", "Rh", "Rh"], "positions_angstrom": [[-13.404, 4.127, 5.501], [-9.575, 4.127, 5.501], [-5.745, 4.127, 5.501], [-1.915, 4.127, 5.501], [-17.234, 4.127, 5.501], [-13.404, 1.294, 5.5], [-9.575, 1.294, 5.5], [-5.745, 1.294, 5.5], [-1.915, 1.294, 5.5], [-17.234, 1.294, 5.5], [-15.319, 0.002, 5.657], [-11.49, 0.002, 5.657], [-7.66, 0.002, 5.657], [-3.83, 0.002, 5.657], [-0.0, 0.002, 5.657], [-15.319, 1.362, 7.443], [-11.49, 1.362, 7.443], [-7.66, 1.362, 7.443], [-3.83, 1.362, 7.443], [-0.0, 1.362, 7.443], [-15.319, 4.058, 7.443], [-11.49, 4.058, 7.443], [-7.66, 4.058, 7.443], [-3.83, 4.058, 7.443], [-0.0, 4.058, 7.443], [-13.404, 2.71, 7.361], [-9.574, 2.71, 7.361], [-5.745, 2.71, 7.361], [-1.915, 2.71, 7.361], [-17.234, 2.71, 7.361], [-13.404, 4.062, 9.341], [-9.574, 4.062, 9.341], [-5.745, 4.062, 9.341], [-1.915, 4.062, 9.341], [-17.234, 4.062, 9.341], [-13.404, 1.354, 9.341], [-9.574, 1.354, 9.341], [-5.745, 1.354, 9.341], [-1.915, 1.354, 9.341], [-17.234, 1.354, 9.341], [-15.319, 0.0, 9.342], [-11.489, 0.0, 9.342], [-7.66, 0.0, 9.342], [-3.83, 0.0, 9.342], [0.0, 0.0, 9.342], [-15.281, 1.31, 11.285], [-11.528, 1.333, 11.253], [-7.63, 1.398, 11.229], [-3.848, 1.413, 11.251], [-0.01, 1.363, 11.218], [-15.314, 4.005, 11.258], [-11.515, 4.024, 11.225], [-7.63, 4.089, 11.249], [-3.86, 4.106, 11.269], [0.019, 4.047, 11.219], [-13.402, 2.668, 11.303], [-9.572, 2.71, 11.281], [-5.746, 2.763, 11.309], [-1.913, 2.743, 11.29], [-17.24, 2.666, 11.3], [-13.361, 3.903, 13.282], [-9.533, 4.105, 13.108], [-5.748, 4.306, 13.29], [-1.928, 4.194, 13.118], [-17.307, 3.977, 13.233], [-13.392, 1.119, 13.343], [-9.614, 1.322, 13.108], [-5.781, 1.529, 13.306], [-1.854, 1.416, 13.19], [-17.23, 1.2, 13.134], [-15.342, -0.105, 13.079], [-11.454, -0.066, 13.043], [-7.69, 0.072, 13.044], [-3.801, 0.101, 13.066], [-0.009, -0.006, 13.02], [-5.939, 4.72, 15.765], [-22.702, 3.401, 15.844], [-10.71, 4.778, 15.868], [-8.375, 3.425, 15.828], [-5.945, 7.434, 15.73], [-22.695, 6.128, 15.899], [-15.542, 4.791, 15.909], [-13.15, 3.481, 15.742], [-10.721, 7.498, 15.815], [-8.378, 6.143, 15.877], [-20.349, 4.753, 15.836], [-17.895, 3.455, 15.762], [-15.544, 7.516, 15.85], [-13.159, 6.195, 15.76], [-20.343, 7.463, 15.786], [-17.887, 6.172, 15.812], [-6.75, 6.112, 17.919], [-23.53, 4.77, 17.963], [-11.568, 6.141, 17.935], [-9.145, 4.777, 17.989], [-6.763, 3.401, 17.914], [-23.547, 7.491, 17.963], [-16.338, 6.15, 17.987], [-13.923, 4.802, 17.94], [-11.577, 3.424, 17.937], [-9.171, 7.497, 17.985], [-21.108, 6.131, 17.975], [-18.731, 4.794, 17.923], [-16.358, 3.426, 17.982], [-13.944, 7.513, 17.939], [-21.13, 3.413, 17.97], [-18.744, 7.509, 17.914], [-7.577, 7.491, 20.066], [-5.184, 6.137, 20.066], [-12.364, 7.491, 20.066], [-9.971, 6.137, 20.066], [-7.577, 4.783, 20.066], [-5.184, 3.429, 20.066], [-17.152, 7.491, 20.066], [-14.758, 6.137, 20.066], [-12.364, 4.783, 20.066], [-9.971, 3.429, 20.066], [-21.939, 7.491, 20.066], [-19.545, 6.137, 20.066], [-17.152, 4.783, 20.066], [-14.758, 3.429, 20.066], [-21.939, 4.783, 20.066], [-19.545, 3.429, 20.066], [-5.981, 4.783, 22.253], [-22.737, 3.429, 22.253], [-10.769, 4.783, 22.253], [-8.375, 3.429, 22.253], [-5.981, 7.491, 22.253], [-22.737, 6.137, 22.253], [-15.556, 4.783, 22.253], [-13.162, 3.429, 22.253], [-10.769, 7.491, 22.253], [-8.375, 6.137, 22.253], [-20.343, 4.783, 22.253], [-17.95, 3.429, 22.253], [-15.556, 7.491, 22.253], [-13.162, 6.137, 22.253], [-20.343, 7.491, 22.253], [-17.95, 6.137, 22.253]]}, "run_times": ["search of a film's placings with PET-MAD (139 atoms): 63 s on 16 vCPUs (Intel Xeon).", "r²SCAN+rVV10 relaxation of a slab, 5 runs (64 to 139 atoms): 38 to 435 s each on 16 vCPUs (AMD EPYC, Intel Xeon).", "r²SCAN+rVV10 levels of a slab (139 atoms): 331 s on 16 vCPUs (Intel Xeon)."]}